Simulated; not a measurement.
{"formula": "SbTe2Se6", "space_group": "C2/m", "property": "surface energy and work function", "of": {"face": "(4 0 -1)", "termination": "Se, with Te at 1.09 Å, Se at 1.32 Å, Se at 2.19 Å and Sb at 2.42 Å beneath it as cut"}, "method": {"name": "r²SCAN+rVV10 on a slab", "program": "dft", "known_error": "In our r²SCAN tests, work functions were 0.2 eV too low on average and up to 0.7 (37 faces of 16 crystals), and five elements' mean surface energies within 21% of measurement; compounds' are untested."}, "notes": ["The surface stress is rough: in our test on one face of a metal, it went from 0.8 to 1.9 N/m with the mesh and the thickness.", "Layers, chains or molecules can stay where the learned potential left them, with forces under the limit, so the outer atoms' moves are unsure.", "The cut isn't flat, but goes round some atoms.", "The cut breaks 3.2 Te–Se (2.80 Å) bonds per nm², for the two new faces together.", "The slab is bare and stoichiometric. A learned potential (PET-OMat) chose its cut and starting positions, from which r²SCAN+rVV10 relaxed it. A reconstruction may have been missed, and no other thickness was tried.", "The values leave out spin–orbit coupling."], "structure": {"cell": {"a": 16.924, "b": 3.878, "c": 7.674, "beta": 102.02}, "sites": [["Sb", "2a", 0, 0, 0], ["Te", "4i", 0.3335, 0, 0.6676], ["Se", "4i", 0.1696, 0, 0.0714], ["Se", "4i", 0.1643, 0, 0.598], ["Se", "4i", 0.496, 0, 0.2605]], "relaxed_in": "r²SCAN+rVV10", "starting_structure": "a calculated one from the Alexandria database", "slab": {"atoms": 27, "thickness_A": 12.0, "surface_cell": {"a": 3.88, "b": 16.03, "gamma": 83.1}}}, "values": {"surface_energy_J_per_m2": 0.3, "work_function_eV": 5.37, "tensile_surface_stress_averaged_over_directions_N_per_m": 0.0, "outer_atoms_move_out_from_slab_middle_A": {"Se": -0.12}}, "ground_state": {"method": "r²SCAN+rVV10", "program": "dft", "energy_above_hull_meV_per_atom": 35, "magnetic_order": "none"}, "notes_on_the_results": {"notes": ["Another cut of this face gives 0.42 J/m²."]}, "run_times": {"this_property": ["The learned potential PET-OMat, first guess at the structure, which DFT may not use (9 atoms): 13 s on 4 vCPUs (AMD EPYC).", "The learned potential PET-OMat, screening and relaxations of candidate slabs, 3 runs (at most 112 atoms): from 43 s (1 face) to 3.3 min (16 faces) on 16 vCPUs (Intel Xeon), summing to 5.2 min.", "r²SCAN+rVV10 relaxation in a fixed cell (18 atoms, 40 k-points, cell with vacuum, 4 steps): 55 s on 4 vCPUs (AMD EPYC 9R45).", "r²SCAN+rVV10 relaxation in a fixed cell, 3 runs (27 atoms, 30 k-points, cell with vacuum): from 76 s (8 steps) to 2.7 min (10 steps) on 16 vCPUs (Intel Xeon), summing to 5.5 min.", "r²SCAN+rVV10 single point (18 atoms, 84 k-points, cell with vacuum): 3.1 min on 4 vCPUs (Intel Xeon Platinum 8375C).", "r²SCAN+rVV10 single point, 6 runs: from 36 s (9 atoms, 924 k-points) to 79 s (27 atoms, 56 k-points, cell with vacuum) on 16 vCPUs, summing to 5.6 min.", "Together these used 4.6 vCPU-hours.", "These runs were for 4 cuts of its faces together."]}}